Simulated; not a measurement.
{"formula": "Li3Sr2US6", "space_group": "C2/m", "property": "electric field gradients and quadrupole couplings", "method": {"name": "r²SCAN", "program": "dft", "known_error": "In our tests on 74 crystals, none a known magnet or with a U, 83 quadrupole couplings lay typically 10% from the measured ones, but small ones can be far off, and in four salts with nearly degenerate d orbitals Fe's Mössbauer splittings were mostly 1.6 to 3 times too large."}, "notes": ["The gradients are for atoms at rest. Vzz is the tensor's principal value of largest size. A coupling is the size of eQVzz/h, for the isotope's tabulated quadrupole moment Q (Stone, IAEA, INDC(NDS)-0833, 2021). A site's number counts its element's sites in the structure's order.", "Spin–orbit coupling is left out, which can move the gradients at and beside U. In our tests it moved some heavy elements' by next to nothing, and Bi's in Bi₂Se₃ by over half.", "The gradients are those of the magnetic state, whose order, uneven filling of the orbitals or slight distortion can give a site a gradient or an asymmetry that the structure's symmetry forbids. Where it makes a site's atoms differ, the largest is given. An NQR line leaves out the hyperfine field of that order, which would split it.", "The remaining notes are on the crystal's structure and ground state.", "A partly filled 5f shell has several states in r²SCAN, and a calculation can end in one that is up to 0.1 eV per atom above the lowest, with another gap and another ranking of the magnetic orders.", "The ground state's moments on uranium are the spins alone, without the orbital moments that spin–orbit coupling brings. The real moments on uranium, and their order, may be quite different, or they may vanish.", "r²SCAN puts the filled 5f levels of uranium too high and the empty ones too low, so the real gap may be much wider than r²SCAN's.", "With spin–orbit coupling a gap in r²SCAN is usually too narrow, so it needn't be nearer the real one than the gap without.", "r²SCAN can choose the wrong magnetic order, or give one to a crystal that really has none."], "caution": "Some of these results are doubtful; see the notes after them.", "values": {"sites": {"Li1": {"Vzz_1e21_V_per_m2": 0.066, "asymmetry": 0.62, "Vzz_axis": "at 81° to its shortest bond (to S)", "isotope": "7Li", "quadrupole_coupling_size_MHz": 0.064, "highest_NQR_line_MHz": 0.034}, "Li2": {"Vzz_1e21_V_per_m2": -0.089, "asymmetry": 0.85, "Vzz_axis": "towards a neighbouring S", "isotope": "7Li", "quadrupole_coupling_size_MHz": 0.086, "highest_NQR_line_MHz": 0.048}, "Sr": {"Vzz_1e21_V_per_m2": 2.61, "asymmetry": 0.51, "isotope": "87Sr", "quadrupole_coupling_size_MHz": 19.3, "highest_NQR_line_MHz": 3.14}, "U": {"Vzz_1e21_V_per_m2": null}, "S1": {"Vzz_1e21_V_per_m2": -0.63, "asymmetry": 0.38, "isotope": "33S", "quadrupole_coupling_size_MHz": 1.06, "highest_NQR_line_MHz": 0.544}, "S2": {"Vzz_1e21_V_per_m2": -0.41, "asymmetry": 0.46, "isotope": "33S", "quadrupole_coupling_size_MHz": 0.684, "highest_NQR_line_MHz": 0.354}}}, "structure": {"cell": {"a": 7.02, "b": 12.713, "c": 6.521, "beta": 108.83}, "sites": [["Li", "2a", 0, 0, 0], ["Li", "4g", 0, 0.3768, 0], ["Sr", "4h", 0, 0.1717, 0.5], ["U", "2d", 0, 0.5, 0.5], ["S", "4i", 0.2623, 0, 0.7418], ["S", "8j", 0.2222, 0.3542, 0.7543]], "relaxed_in": "r²SCAN", "starting_structure": "a calculated one from the Alexandria database"}, "ground_state": {"method": "r²SCAN", "program": "dft", "energy_above_hull_meV_per_atom": 16, "magnetic_order": "antiferromagnetic"}, "notes_on_the_results": {"notes": ["In 10²¹ V/m², Vzz comes out as +2.38 (asymmetry 0.60) at U. That isn't given as a value, since the f shell may be partly filled, and this calculation can't be relied on for which of its orbitals are filled.", "Where the asymmetry is near 1, Vzz's sign and axis say little."]}, "run_times": {"this_property": ["r²SCAN single point with electric field gradients (24 atoms, 80 k-points, spin-polarised): 14 s on 16 vCPUs (AMD EPYC)."]}}